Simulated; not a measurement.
{"material": "amorphous SiO₂/largely crystalline HfO₂ with an oxide layer of 75% Sn and 25% Sr", "family": "dipole layers between amorphous silica and largely crystalline hafnia", "design": {"dopant": "Sr", "codopant": "Sn", "share": 75}, "added_cations_1e14_per_cm2": {"Sn": 5.44, "Sr": 1.81}, "method": "Learned potentials made this structure. NEP89 quenched the two films, and PET-MAD relaxed them, and then, with every mass set to 25 u, melted the middle of the stack at 5000 K, held it at 3200 K for 4.5 ps, cooled it to 1400 K in 9 ps and then to 100 K, and relaxed it. r²SCAN at 500 eV (PAW, Γ point, dipole correction) then relaxed it for up to 12 steps, towards 0.12 eV/Å. Atoms tagged 0 stayed where the potentials put them, and those tagged 2 moved as one body. The undoped stacks' and crystalline oxides' values were calculated beforehand in the DFT code, with the same PAW files. A threshold shift is the vacuum step of a blank, which is the same stack with a layer of HfO₂, less this stack's.", "check_against_measurements": "This method missed its check: for six elements, differences between mean shifts were 0.32 V off, where 0.25 was allowed and predicting no change gives 0.44. That supports a large change's direction, and not its size. The other quantities are unchecked. No measured shift was compared for Sn. Measured with Sr alone, in other stacks: the most negative of five caps of unknown dose (Kirsch et al., Applied Physics Letters, 2008), whose shifts were 0.25 to 0.6 V in size (Sivasubramani et al., VLSI Symposium 2007).", "limits": "There is no silicon channel, gate metal or fixed charge, and the layer was put at the interface by hand. The potentials have no explicit long-range electrostatics. PET-MAD's energies favour large dipoles more than r²SCAN's do, so it probably exaggerates differences between layers. The slab's free faces can set its gap. The melt's height is fixed by an assumed volume for each oxide, which the added thickness mostly repeats.", "note": "This is one small glass. Its step scatters from glass to glass by 0.6 to 1.2 V, depending on the layer, so only the mean of many is a prediction. A state's shares are as the DFT code divides it among the atoms, and another division would give other shares.", "zero_of_the_shifts": "The blank only adds HfO₂ to HfO₂, which should shift nothing, yet its vacuum step lies 0.26 ± 0.05 V from that of the stack with no layer, for an unknown cause. So the zero of these shifts is unsure by about that much, and those from the blank were mostly more negative than the measured ones.", "threshold_shift_of_all_cells_V": {"mean": -0.288, "standard_error": 0.073, "cells": 123, "mean_from_the_stack_with_no_layer": -0.022}, "r2SCAN": {"vacuum_step_hafnia_less_silica_eV": -2.062, "slab_gap_eV": 2.442, "highest_filled_state_shares": {"O": 0.93, "Si": 0.04, "Hf": 0.0, "Sr": 0.03, "Sn": 0.0}, "lowest_empty_state_shares": {"O": 0.55, "Si": 0.04, "Hf": 0.07, "Sr": 0.02, "Sn": 0.32}, "threshold_shift_V": 0.724, "largest_force_left_eV_per_angstrom": 0.12, "dopants": {"Sn": {"effective_coordination_number": 5.22, "oxygen_bond_angstrom": 2.036, "share_of_its_oxygens_on_Si": 0.3, "share_of_its_oxygens_on_Hf": 0.67}, "Sr": {"effective_coordination_number": 4.7, "oxygen_bond_angstrom": 2.54, "share_of_its_oxygens_on_Si": 0.5, "share_of_its_oxygens_on_Hf": 0.3}}, "Si_O_Si_bridges": 43, "oxygens_on_one_Si": 10, "O_O_bonds": 0}, "structure_from_the_learned_potentials": {"cell_angstrom": [10.5, 10.5, 30.0], "elements": "O Si O O O O Si O O O Si O O O Si O O Si O Si O Si O O O Si O Si Si O Si Si O O O O Si O O O O O Si O O O O O Si Si Si Si O O O O O O O O Si O O Si Si Si O O Si O Si O Hf O O O Hf Hf Hf O O O Hf Hf O O O Hf Hf O O Hf O O O O Hf O O Hf Hf Hf O O O O O O Hf O Hf O O O O O Hf O Hf Hf O Hf O Hf O O O O O O Hf O Hf O O O O O Hf Hf O O O O Sr O O O O O Sn Sr O O Sn O Sn Sn Sn Sn O O O O O O", "tags": "1010111101100101101110101000101111011100001000010010101001000001011011002222222111221221121211111221122211222111212121212121212122112212121112111111111111111111111111", "positions_angstrom": [[10.013, 3.305, 13.811], [9.276, 6.598, 9.105], [1.363, 9.822, 10.135], [2.996, 5.014, 5.388], [5.481, 9.215, 12.763], [7.094, 6.131, 12.933], [0.981, 3.727, 13.159], [0.027, 9.49, 12.316], [1.563, 6.036, 7.119], [7.635, 8.388, 11.647], [0.152, 10.411, 10.992], [9.256, 2.443, 7.673], [2.486, 1.594, 9.113], [7.872, 9.661, 16.226], [8.118, 1.306, 7.562], [7.072, 0.582, 11.46], [4.536, 1.64, 13.455], [5.619, 5.34, 8.659], [3.246, 0.727, 11.486], [2.678, 0.29, 10.054], [1.598, 4.943, 13.976], [3.418, 9.474, 7.642], [2.073, 2.532, 13.199], [8.483, 7.932, 8.587], [6.468, 0.664, 19.205], [4.455, 5.193, 6.091], [5.246, 6.572, 5.729], [1.819, 4.564, 6.456], [7.759, 0.312, 15.135], [4.248, 5.209, 7.749], [0.297, 8.134, 13.186], [0.096, 2.94, 10.466], [2.883, 0.744, 16.264], [0.601, 4.009, 11.583], [0.328, 7.123, 9.052], [5.374, 3.763, 14.678], [6.935, 9.703, 12.344], [0.622, 1.494, 11.082], [0.644, 3.569, 8.96], [4.739, 2.2, 7.805], [10.146, 8.079, 6.678], [4.772, 8.794, 7.066], [8.241, 6.914, 12.025], [6.522, 4.073, 8.14], [7.016, 1.912, 6.528], [3.622, 9.763, 9.245], [6.17, 6.789, 8.187], [9.234, 10.484, 10.247], [5.922, 2.996, 7.049], [5.887, 7.631, 6.814], [8.121, 1.176, 10.365], [8.675, 8.676, 7.161], [1.795, 7.515, 13.118], [8.685, 10.321, 7.21], [8.96, 2.6, 10.544], [0.257, 4.085, 6.352], [2.465, 3.141, 6.977], [8.688, 6.25, 10.597], [2.119, 8.528, 7.495], [7.323, 1.287, 8.976], [10.026, 3.853, 7.806], [3.101, 0.407, 6.909], [5.366, 3.873, 5.789], [5.812, 2.317, 14.152], [0.922, 7.451, 7.558], [8.626, 2.924, 14.493], [7.327, 2.593, 13.52], [9.201, 5.213, 8.206], [2.996, 1.217, 13.016], [5.32, 5.44, 10.209], [3.167, 1.871, 7.657], [7.318, 8.254, 6.324], [9.725, 2.476, 23.082], [8.37, 9.48, 24.543], [3.119, 5.976, 24.553], [8.369, 5.976, 24.544], [9.737, 5.975, 23.076], [7.068, 4.224, 24.182], [9.737, 9.477, 23.074], [9.126, 5.98, 20.808], [9.383, 0.841, 19.008], [9.156, 3.817, 18.579], [1.823, 7.726, 24.182], [7.074, 7.727, 24.174], [5.663, 2.57, 17.399], [8.311, 0.74, 22.592], [5.92, 2.478, 24.61], [8.291, 7.865, 20.404], [5.555, 9.277, 19.347], [3.061, 4.218, 22.601], [1.678, 2.473, 20.787], [1.815, 0.728, 24.19], [2.266, 10.496, 13.77], [2.092, 5.925, 16.637], [4.566, 6.442, 14.243], [3.014, 8.304, 15.566], [4.652, 0.916, 17.012], [0.667, 2.476, 24.612], [5.59, 4.224, 22.798], [5.517, 2.581, 19.355], [2.792, 4.166, 20.491], [4.485, 5.976, 23.08], [0.341, 4.224, 22.799], [5.929, 5.981, 24.602], [7.036, 9.408, 20.806], [9.56, 9.469, 20.907], [3.074, 7.728, 22.598], [5.589, 0.73, 22.798], [4.473, 2.478, 23.089], [1.78, 5.91, 20.301], [0.26, 9.634, 19.122], [6.854, 4.748, 19.178], [5.93, 9.475, 24.604], [0.084, 8.54, 14.784], [5.6, 7.728, 22.786], [9.024, 8.464, 18.594], [7.068, 0.729, 24.181], [9.551, 2.567, 20.955], [4.484, 9.478, 23.082], [7.987, 5.084, 17.309], [3.111, 2.479, 24.57], [2.735, 7.733, 20.438], [8.312, 4.217, 22.594], [8.021, 0.717, 20.482], [0.678, 5.98, 24.606], [4.232, 9.498, 20.876], [3.119, 9.479, 24.554], [1.723, 9.523, 20.641], [0.341, 0.731, 22.799], [3.06, 0.74, 22.603], [5.155, 5.972, 18.907], [4.151, 4.202, 18.997], [1.816, 4.223, 24.189], [8.362, 2.478, 24.561], [1.404, 0.826, 18.881], [0.352, 7.727, 22.789], [0.292, 9.541, 16.994], [8.325, 7.728, 22.588], [2.788, 0.782, 20.484], [1.015, 5.905, 18.215], [7.051, 2.578, 20.69], [0.677, 9.474, 24.605], [4.218, 2.485, 20.995], [8.086, 4.11, 15.521], [5.408, 8.633, 15.156], [5.294, 9.592, 17.348], [1.252, 7.817, 18.882], [4.052, 7.688, 18.902], [8.834, 1.516, 15.305], [1.382, 3.96, 18.745], [1.726, 9.793, 15.565], [4.734, 7.089, 11.68], [4.313, 5.97, 20.903], [5.965, 5.571, 16.934], [2.55, 6.496, 14.774], [7.798, 10.061, 13.707], [9.226, 8.2, 16.518], [6.32, 5.516, 14.795], [8.304, 4.151, 20.496], [0.197, 2.425, 19.24], [9.612, 7.069, 12.881], [6.595, 7.416, 19.335], [6.204, 1.018, 15.235], [4.051, 1.03, 18.924], [9.694, 6.245, 17.367], [7.771, 6.829, 15.833]]}, "structure_after_r2SCAN": {"cell_angstrom": [10.5, 10.5, 30.0], "elements": "O Si O O O O Si O O O Si O O O Si O O Si O Si O Si O O O Si O Si Si O Si Si O O O O Si O O O O O Si O O O O O Si Si Si Si O O O O O O O O Si O O Si Si Si O O Si O Si O Hf O O O Hf Hf Hf O O O Hf Hf O O O Hf Hf O O Hf O O O O Hf O O Hf Hf Hf O O O O O O Hf O Hf O O O O O Hf O Hf Hf O Hf O Hf O O O O O O Hf O Hf O O O O O Hf Hf O O O O Sr O O O O O Sn Sr O O Sn O Sn Sn Sn Sn O O O O O O", "tags": "1010111101100101101110101000101111011100001000010010101001000001011011002222222111221221121211111221122211222111212121212121212122112212121112111111111111111111111111", "positions_angstrom": [[10.338, 3.737, 13.72], [9.276, 6.598, 9.105], [1.417, 9.943, 10.267], [2.996, 5.014, 5.388], [5.762, 9.367, 12.861], [7.345, 6.357, 12.984], [1.278, 4.114, 12.984], [0.066, 9.785, 12.417], [1.563, 6.036, 7.119], [7.88, 8.581, 11.646], [0.22, 10.634, 11.063], [9.256, 2.443, 7.673], [2.486, 1.594, 9.113], [8.37, 10.261, 16.239], [8.118, 1.306, 7.562], [7.233, 0.765, 11.521], [4.855, 1.886, 13.122], [5.619, 5.34, 8.659], [3.465, 0.894, 11.359], [2.752, 0.335, 10.058], [1.897, 5.359, 13.754], [3.418, 9.474, 7.642], [2.439, 2.974, 12.937], [8.483, 7.932, 8.587], [7.102, 1.341, 18.947], [4.455, 5.193, 6.091], [5.246, 6.572, 5.729], [1.819, 4.564, 6.456], [8.11, 0.718, 15.009], [4.248, 5.209, 7.749], [0.524, 8.403, 13.141], [0.149, 3.094, 10.484], [3.389, 1.289, 15.986], [0.724, 4.268, 11.444], [0.328, 7.123, 9.052], [5.475, 3.892, 14.51], [7.184, 9.872, 12.392], [0.685, 1.701, 11.188], [0.644, 3.569, 8.96], [4.739, 2.2, 7.805], [10.146, 8.079, 6.678], [4.772, 8.794, 7.066], [8.472, 7.105, 12.041], [6.522, 4.073, 8.14], [7.016, 1.912, 6.528], [3.622, 9.763, 9.245], [6.17, 6.789, 8.187], [9.356, 10.675, 10.212], [5.922, 2.996, 7.049], [5.887, 7.631, 6.814], [8.199, 1.322, 10.338], [8.675, 8.676, 7.161], [2.05, 7.905, 12.898], [8.685, 10.321, 7.21], [9.008, 2.757, 10.522], [0.257, 4.085, 6.352], [2.465, 3.141, 6.977], [8.759, 6.328, 10.634], [2.119, 8.528, 7.495], [7.323, 1.287, 8.976], [10.026, 3.853, 7.806], [3.101, 0.407, 6.909], [5.366, 3.873, 5.789], [6.103, 2.586, 13.823], [0.922, 7.451, 7.558], [8.888, 3.397, 14.268], [7.588, 3.077, 13.272], [9.201, 5.213, 8.206], [3.261, 1.586, 12.806], [5.357, 5.473, 10.212], [3.167, 1.871, 7.657], [7.318, 8.254, 6.324], [10.378, 3.185, 22.812], [9.024, 10.189, 24.273], [3.773, 6.685, 24.283], [9.023, 6.685, 24.274], [10.391, 6.684, 22.806], [7.722, 4.933, 23.912], [10.391, 10.186, 22.804], [9.762, 6.672, 20.543], [10.016, 1.514, 18.754], [9.823, 4.487, 18.307], [2.476, 8.435, 23.913], [7.728, 8.436, 23.904], [6.253, 3.18, 17.093], [8.965, 1.449, 22.322], [6.574, 3.187, 24.341], [8.883, 8.562, 20.178], [6.18, 9.98, 19.092], [3.715, 4.928, 22.332], [2.303, 3.139, 20.561], [2.469, 1.437, 23.92], [2.406, 10.976, 13.598], [2.584, 6.416, 16.427], [4.785, 6.679, 14.017], [3.471, 8.736, 15.302], [5.155, 1.555, 16.704], [1.321, 3.185, 24.342], [6.244, 4.933, 22.528], [6.126, 3.23, 19.035], [3.423, 4.816, 20.238], [5.139, 6.686, 22.81], [0.995, 4.933, 22.53], [6.583, 6.69, 24.332], [7.657, 10.122, 20.562], [10.188, 10.17, 20.661], [3.727, 8.438, 22.328], [6.243, 1.439, 22.528], [5.127, 3.187, 22.819], [2.43, 6.588, 20.102], [0.894, 10.305, 18.894], [7.52, 5.509, 18.824], [6.584, 10.184, 24.334], [0.532, 8.716, 14.76], [6.254, 8.437, 22.516], [9.683, 9.117, 18.431], [7.722, 1.438, 23.911], [10.184, 3.268, 20.689], [5.138, 10.187, 22.812], [8.545, 5.79, 16.965], [3.765, 3.188, 24.301], [3.365, 8.42, 20.17], [8.966, 4.926, 22.324], [8.653, 1.421, 20.216], [1.332, 6.689, 24.337], [4.861, 10.194, 20.61], [3.772, 10.188, 24.284], [2.354, 10.203, 20.394], [0.995, 1.44, 22.529], [3.714, 1.449, 22.333], [5.762, 6.664, 18.69], [4.799, 4.883, 18.753], [2.47, 4.932, 23.919], [9.015, 3.187, 24.292], [2.028, 1.505, 18.636], [1.006, 8.436, 22.519], [0.817, 10.206, 16.759], [8.978, 8.438, 22.319], [3.42, 1.465, 20.232], [1.577, 6.54, 18.042], [7.69, 3.311, 20.35], [1.331, 10.183, 24.335], [4.858, 3.169, 20.726], [8.33, 4.637, 15.236], [5.95, 8.764, 15.252], [5.794, 10.263, 17.113], [1.902, 8.485, 18.617], [4.663, 8.366, 18.62], [9.096, 1.991, 15.053], [2.046, 4.616, 18.552], [2.273, 10.273, 15.403], [4.947, 7.359, 11.515], [4.989, 6.686, 20.634], [6.368, 6.205, 16.571], [2.837, 6.944, 14.54], [8.11, 10.255, 13.71], [9.766, 8.807, 16.402], [6.378, 5.607, 14.619], [8.959, 4.856, 20.18], [0.821, 3.098, 18.976], [9.881, 7.286, 12.829], [7.205, 8.131, 19.076], [6.549, 1.392, 14.955], [4.654, 1.722, 18.652], [10.303, 6.846, 17.192], [8.332, 7.514, 15.894]]}, "run_times": ["melt and quench of 2 cells with the learned potential PET-MAD, 64 runs (166 atoms): 2,169 to 5,450 s each on 4 vCPUs (AMD EPYC, Intel Xeon).", "r²SCAN relaxation, 127 runs (166 atoms): 110 to 1,096 s each on 16 vCPUs (AMD EPYC, Intel Xeon).", "HSE06 single point, 4 runs (166 atoms): 696 to 1,161 s each on 16 vCPUs (Intel Xeon)."]}